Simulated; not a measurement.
{"formula": "CuAg2Al6", "space_group": "Immm", "property": "relaxed structure and formation energy", "method": {"name": "r²SCAN", "program": "dft", "known_error": "On alloys and other crystals with few anions or none in our tests, it missed measured formation enthalpies by 0.05 eV per atom and volumes by 1.5% on average. Its competing phases and elements may have used any of our builds. Put on one zero, their energies agreed within 0.13 meV per atom in nine of ten, but about one magnetic run in fifty ended in another state."}, "notes": ["A learned potential took the relaxation's first steps, and DFT finished it. No distortion of lower symmetry was looked for, except any that an order of spins or orbitals brings, so the crystal may be unstable against one.", "The hull is built from a list of measured and predicted phases of these elements, in the same method. Most of those were relaxed by a learned potential and then loosely by DFT, which in a few left the potential's cell as it was.", "In our tests the cohesive energies of 22 transition metals missed by 0.4 eV per atom on average, and a compound carries its elements' errors in proportion.", "The states at the Fermi level are averaged over about 0.1 eV.", "A label such as Al1 counts that element's sites, in the structure's order.", "The formation energy is relative to fcc Cu, fcc Ag and fcc Al.", "Our list of phases has no other structure of this formula, so none was compared."], "structure": {"cell": {"a": 4.164, "b": 6.028, "c": 12.565}, "sites": [["Cu", "2a", 0, 0, 0], ["Ag", "4i", 0, 0, 0.3351], ["Al", "4h", 0, 0.268, 0.5], ["Al", "8l", 0, 0.2389, 0.1609]], "relaxed_in": "r²SCAN", "before_relaxation": {"source": "a calculated one from the Alexandria database", "space_group": "Immm", "cell": {"a": 4.174, "b": 6.122, "c": 12.669}, "sites": [["Cu", "2a", 0, 0, 0], ["Ag", "4i", 0, 0, 0.3356], ["Al", "4h", 0, 0.268, 0.5], ["Al", "8l", 0, 0.2368, 0.1609]]}}, "values": {"formation_energy_eV_per_atom": -0.071, "energy_above_hull_meV_per_atom": 18, "cohesive_energy_eV_per_atom": 3.54, "band_gap_eV": 0.0, "states_at_fermi_level_per_eV_per_atom": 0.28, "unenhanced_sommerfeld_coefficient_mJ_per_K2_per_mol_of_atoms": 0.65, "density_g_per_cm3": 4.65, "volume_Å3_per_atom": 17.52, "magnetic_order": "none", "dimensions_of_bonding": 3, "is_polar": false, "nearest_neighbours_Å": {"Cu–Al": 2.48, "Ag–Al": 2.61}, "neighbours": {"Cu": "8 Al (4 at 2.48 and 4 at 2.51 Å) [cube]", "Ag": "8 Al (4 at 2.61, 2 at 2.62 and 2 at 2.63 Å) [cube]", "Al1": "2 Cu at 2.51 Å, 2 Ag at 2.63 Å and 6 Al (1 at 2.80, 4 at 2.90 and 1 at 3.23 Å)", "Al2": "1 Cu at 2.48 Å, 3 Ag (2 at 2.61 and 1 at 2.62 Å) and 6 Al at 2.88 to 3.15 Å"}, "lowest_mixture_of_other_formulas": [{"formula": "AgAl", "space_group": "Pmmn", "share_of_atoms": 0.444, "formation_energy_eV_per_atom": -0.043, "structure_is_from": "Alexandria"}, {"formula": "CuAl2", "space_group": "Fm-3m", "share_of_atoms": 0.333, "formation_energy_eV_per_atom": -0.211, "structure_is_from": "the Materials Project"}, {"formula": "Al", "share_of_atoms": 0.222}], "energy_above_that_mixture_meV_per_atom": 18}, "notes_on_the_results": {"notes": ["No lower state came from starting with parallel spins."]}, "run_times": {"relaxation_and_ground_state": ["The learned potential PET-MAD, first guess at the structure, which DFT may not use (9 atoms): 12 s on 4 vCPUs (AMD EPYC).", "r²SCAN single point, 5 runs (9 atoms): from 5 s (72 k-points, spin-polarised) to 19 s (512 k-points) on 4 vCPUs (AMD EPYC), summing to 61 s.", "r²SCAN relaxation, 2 runs (9 atoms, 5 steps): 7 s (243 k-points) and 12 s (512 k-points) on 16 vCPUs (AMD EPYC).", "r²SCAN single point with band energies (9 atoms, 320 k-points, bands at 233 k-points): 11 s on 16 vCPUs (AMD EPYC).", "Together these used 13 vCPU-minutes."]}}